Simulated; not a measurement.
{"formula": "Ni2Zn11", "space_group": "I-43m", "property": "plasma frequency and Fermi velocity", "method": {"name": "r²SCAN", "program": "The DFT code and BoltzTraP2 26.3.1", "known_error": "In our tests on 28 metals, its plasma frequencies missed the measured ones by 13% in the median and were mostly too high, most of all in the magnets Fe and FeSn, at 1.7 and 2.6 times the measured."}, "notes": ["BoltzTraP2 interpolated the bands from 165 irreducible k-points. The sums over the Fermi surface are at 300 K, without spin–orbit coupling. The plasma frequency is Drude's, unscreened. All electrons are taken to have one mean free path λ, which isn't calculated. Correlations that make electrons heavier are left out."], "values": {"plasma_frequency_eV": 4.56, "rms_fermi_velocity_1e5_m_per_s": 10.4, "resistivity_times_mean_free_path_1e-16_ohm_m2": 25.8}, "structure": {"cell": {"a": 8.815}, "sites": [["Ni", "8c", 0.1717, 0.1717, 0.1717], ["Zn", "8c", 0.3953, 0.3953, 0.3953], ["Zn", "12e", 0.355, 0, 0], ["Zn", "24g", 0.1932, 0.1932, 0.4554]], "relaxed_in": "r²SCAN", "starting_structure": "a measured one from the Crystallography Open Database"}, "ground_state": {"method": "r²SCAN", "program": "dft", "energy_above_hull_meV_per_atom": 0, "magnetic_order": "none"}, "notes_on_the_results": {"notes": ["On their own k-mesh, these sums have 0.097 states per eV and atom at the Fermi level."]}, "run_times": {"this_property": ["r²SCAN single point with band energies, 7 runs (26 atoms, 5×5×5 k-mesh): from 14 s (bands at 16 k-points) to 2.2 min (bands at 320 k-points) on 16 vCPUs (AMD EPYC), summing to 8.4 min.", "BoltzTraP2, band interpolation and Boltzmann transport, 4 runs (26 atoms): from 9 s (8 bands, 72 irreducible k-points) to 19 s (7 bands, 35 irreducible k-points) on 4 vCPUs (AMD EPYC), summing to 51 s.", "Together these used 2.3 vCPU-hours."]}}